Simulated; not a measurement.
{"formula": "RbGaVF6", "space_group": "P312", "property": "band gap", "method": {"name": "HSE06, without phonons or spin–orbit coupling", "program": "dft", "known_error": "In our tests on 44 magnetic insulators of 3d metals, HSE06 missed the measured gap, mostly an edge of absorption, by 0.7 eV on average, and was usually too wide."}, "notes": ["Whether the gap is direct is judged in the zone of the magnetic cell, which is twice as large as the crystal's primitive cell and folds its bands.", "Excitations within a partly filled d shell can absorb light far below this gap.", "The remaining notes are on the crystal's structure and ground state.", "r²SCAN+U can choose the wrong magnetic order, or give one to a crystal that really has none."], "caution": "The crystal's structure or ground state is in some doubt; see the notes after the results.", "structure": {"cell": {"a": 5.358, "c": 6.04}, "sites": [["Rb", "1a", 0, 0, 0], ["Ga", "1d", "1/3", "2/3", 0.5], ["V", "1f", "2/3", "1/3", 0.5], ["F", "6l", 0.0262, 0.3867, 0.3239]], "relaxed_in": "r²SCAN+U (U = 1 eV on V)", "starting_structure": "a calculated one from the Alexandria database"}, "values": {"band_gap_eV": 3.15, "gap_type": "indirect, but nearly direct", "least_direct_gap_eV": 3.17, "sizes_of_the_largest_moments_within_atomic_spheres_μB": {"V": 2.29}}, "ground_state": {"method": "r²SCAN+U", "program": "dft", "energy_above_hull_meV_per_atom": 19, "band_gap_eV": 2.21, "magnetic_order": "antiferromagnetic", "kind_of_order_is_decided_in_this_method": false}, "notes_on_the_results": {"notes": ["The remaining notes are on the crystal's structure and ground state.", "The magnetic order is undecided, since the lowest states are too close to rank with confidence.", "The gap depends on the order: in r²SCAN+U and on the same k-points, another state, with a net moment of 3.0 μB per formula unit, has a gap that is 0.06 eV narrower."]}, "run_times": {"this_property": ["HSE06 single point with band energies (18 atoms, 24 k-points, bands at 5 k-points, spin-polarised): 2.9 min on 16 vCPUs (Intel Xeon)."]}}